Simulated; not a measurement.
{"formula": "LaPd7P2", "space_group": "I4/mmm", "property": "electric field gradients and quadrupole couplings", "method": {"name": "r²SCAN", "program": "dft", "known_error": "In our tests on 74 crystals, 83 quadrupole couplings of various elements lay typically 10% from the measured ones, and within 25% four times in five, though small ones can be far off."}, "notes": ["The gradients are for atoms at rest. Vzz is the tensor's principal value of largest size. A coupling is the size of eQVzz/h, for the isotope's tabulated quadrupole moment Q (Stone, IAEA, INDC(NDS)-0833, 2021). A site's number counts its element's sites in the structure's order."], "caution": "Some of these results are doubtful; see the notes after them.", "structure": {"cell": {"a": 4.073, "c": 20.073}, "sites": [["La", "2a", 0, 0, 0], ["Pd", "2b", 0, 0, 0.5], ["Pd", "4d", 0, 0.5, 0.25], ["Pd", "8g", 0, 0.5, 0.1119], ["P", "4e", 0, 0, 0.3226]], "relaxed_in": "r²SCAN", "starting_structure": "a guess, made by putting other elements into a known structure and scaling its cell"}, "values": {"sites": {"La": {"Vzz_1e21_V_per_m2": -6.19, "asymmetry": 0.0, "Vzz_axis": "along c", "isotope": "139La", "quadrupole_coupling_size_MHz": 30.8, "highest_NQR_line_MHz": 6.61}, "Pd1": {"Vzz_1e21_V_per_m2": null}, "Pd2": {"Vzz_1e21_V_per_m2": null}, "Pd3": {"Vzz_1e21_V_per_m2": null}, "P": {"Vzz_1e21_V_per_m2": 1.64, "asymmetry": 0.0}}}, "ground_state": {"method": "r²SCAN", "program": "dft", "energy_above_hull_meV_per_atom": 123, "magnetic_order": "none"}, "notes_on_the_results": {"notes": ["In 10²¹ V/m², Vzz comes out as −14.3 (asymmetry 0.00) at Pd1, −0.63 (asymmetry 0.00) at Pd2 and −1.36 (asymmetry 0.75) at Pd3. That isn't given as a value, since it's what is left of large parts that cancel, on which our codes have disagreed.", "At P, a coarser mesh of k-points may change the gradient by up to a quarter, or by 0.04 × 10²¹ V/m² where it is small."]}, "run_times": {"this_property": ["r²SCAN single point with electric field gradients (10 atoms, 2,352 k-points): 15 s on 16 vCPUs (AMD EPYC).", "r²SCAN single point with electric field gradients (10 atoms, 1,152 k-points): 38 s on 4 vCPUs (AMD EPYC).", "Together these used 6.5 vCPU-minutes."]}}